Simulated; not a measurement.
{"formula": "KHgPS4", "space_group": "P2_1/m", "property": "orbital make-up of the electronic states", "method": {"name": "r²SCAN+rVV10, with Löwdin's projections of the states", "program": "our DFT code", "known_error": "In our tests on 61 crystals, our DFT code and VASP agreed within 0.05 eV on a centre and 1 point on a share nine times in ten, but another choice of orbitals often changes a share by 10 to 60% of itself, and typically moves a centre by 0.1 eV, or by 0.3 for an early metal's d and 0.7 for a metal's p."}, "notes": ["Our DFT code projects the states on free atoms' orbitals, made orthogonal by Löwdin's method, and our own script averages over energy, so counts and shares are approximate.", "A shell's centre is the mean energy of the middle 80% of its filled states, over all its element's atoms, and its marks are the means around their 10% and 90% points. Its count includes its share of the bonds, so a formally empty shell has one too.", "Energies are from the valence-band top, and states are counted down to −17 eV. A shell may have gaps between its marks, so its centre is a mean and needn't be a level. Weight in a distant band can pull a mark far out, and the centre too.", "The shares of the highest filled and the lowest empty state are means over any states that are degenerate with them. Those within 0.3 eV can differ, since a flatter band nearby can outweigh that state.", "These states are calculated without spin–orbit coupling, which would split Hg 5d.", "The remaining notes are on the crystal's structure and ground state.", "The gap in r²SCAN+rVV10 is typically 20 to 30% too narrow, by our tests."], "caution": "Some of these results are doubtful; see the notes after them.", "values": {"filled_shells": {"K 3p": {"electrons_per_atom": 6.0, "centre_eV": -13.23, "lower_mark_eV": -13.4, "upper_mark_eV": -12.9}, "Hg 5d": {"electrons_per_atom": 9.9, "centre_eV": -6.27, "lower_mark_eV": -6.8, "upper_mark_eV": -4.9}, "P 3p": {"electrons_per_atom": 2.8, "centre_eV": null, "lower_mark_eV": null, "upper_mark_eV": -4.2}, "S 3p": {"electrons_per_atom": 4.7, "centre_eV": -2.35, "lower_mark_eV": -6.1, "upper_mark_eV": -0.4}}, "shares_within_0.3_eV_of_the_valence_band_top_percent": {"S 3p": 94, "Hg 5d": 4, "the rest": 2}, "shares_within_0.3_eV_of_the_conduction_band_bottom_percent": {"S 3p": 38, "P 3p": 4, "Hg 5d": 1, "the rest": 58}, "shares_of_the_highest_filled_state_percent": {"S 3p": 94, "Hg 5d": 5, "the rest": 1}, "shares_of_the_lowest_empty_state_percent": {"S 3p": 39, "P 3p": 4, "Hg 5d": 1, "the rest": 57}}, "structure": {"cell": {"a": 6.139, "b": 6.85, "c": 8.472, "beta": 105.62}, "sites": [["K", "2e", 0.2536, 0.25, 0.0703], ["Hg", "2e", 0.2258, 0.25, 0.5474], ["P", "2e", 0.8049, 0.25, 0.6987], ["S", "2e", 0.5796, 0.25, 0.4662], ["S", "2e", 0.6547, 0.25, 0.8799], ["S", "4f", -0.0222, 0.5152, 0.283]], "relaxed_in": "r²SCAN+rVV10", "starting_structure": "a calculated one from the Alexandria database"}, "ground_state": {"method": "r²SCAN+rVV10", "program": "our DFT code", "energy_above_hull_meV_per_atom": 40, "magnetic_order": "none"}, "notes_on_the_results": {"notes": ["Part of P 3p lies far down, among the s bands, which pull its lower mark down to −13.1 eV, and can pull its centre too, which comes out at −7.78 eV, so neither is given as a value.", "The highest energy at which K 3p holds most of the states is −13.14 eV, with no empty range between that and the next filled states.", "The rest of the states lies in shells that aren't named, such as most elements' outer s, or in no orbital, as between the atoms. At the conduction-band bottom it is so large that the named shells are a poor description. Most metals' empty p shells aren't projected on, so their neighbours' counts and shares take in part of that weight.", "The remaining notes are on the crystal's structure and ground state.", "The crystal's strongest bonds, judged by their lengths, formed layers before its relaxation, and now form a three-dimensional network."]}, "run_times": {"this_property": ["Our DFT code, r²SCAN+rVV10 single point with density of states (14 atoms, 60 k-points, 560-point k-mesh for the density of states): 31 s on 16 vCPUs (Intel Xeon)."]}}